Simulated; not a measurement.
{"formula": "Fe6RhIr", "space_group": "P4/mmm", "property": "electric field gradients and quadrupole couplings", "method": {"name": "r²SCAN", "program": "dft", "known_error": "These runs use the DFT code's usual PAW data, as the ground state did."}, "notes": ["The gradients are for atoms at rest. Vzz is the tensor's principal value of largest size. A coupling is the size of eQVzz/h, for the isotope's tabulated quadrupole moment Q (Stone, IAEA, INDC(NDS)-0833, 2021). A site's number counts its element's sites in the structure's order.", "Spin–orbit coupling is left out, which can move the gradients at and beside Ir. In our tests it moved some heavy elements' by next to nothing, and Bi's in Bi₂Se₃ by over half.", "The gradients are those of the magnetic state, whose order, uneven filling of the orbitals or slight distortion can give a site a gradient or an asymmetry that the structure's symmetry forbids. Where it makes a site's atoms differ, the largest is given. An NQR line leaves out the hyperfine field of that order, which would split it.", "The remaining notes are on the crystal's structure and ground state.", "r²SCAN puts the magnetic metals Cr, Fe and Co too low in energy beside many of their compounds, so one that has been made can seem unstable, most of all where that element is among its competing phases.", "The magnetic orders were compared without spin–orbit coupling, which is strong on Rh and Ir, and can change which is lowest.", "r²SCAN can give a metal moments that are too large, or that the real one lacks, and can choose the wrong order."], "caution": "Some of these results are doubtful; see the notes after them.", "structure": {"cell": {"a": 4.154, "c": 5.867}, "sites": [["Fe", "1a", 0, 0, 0], ["Fe", "1d", 0.5, 0.5, 0.5], ["Fe", "4i", 0, 0.5, 0.2507], ["Rh", "1b", 0, 0, 0.5], ["Ir", "1c", 0.5, 0.5, 0]], "relaxed_in": "r²SCAN", "starting_structure": "a calculated one from the Open Quantum Materials Database"}, "values": {"sites": {"Fe1": {"Vzz_1e21_V_per_m2": -0.08, "asymmetry": 0.0}, "Fe2": {"Vzz_1e21_V_per_m2": 0.04, "asymmetry": 0.0}, "Fe3": {"Vzz_1e21_V_per_m2": -0.7, "asymmetry": 0.95}, "Rh": {"Vzz_1e21_V_per_m2": 0.14, "asymmetry": 0.0}, "Ir": {"Vzz_1e21_V_per_m2": -0.55, "asymmetry": 0.0, "Vzz_axis": "along c", "isotope": "191Ir", "quadrupole_coupling_size_MHz": 10.9, "highest_NQR_line_MHz": 5.45}}}, "ground_state": {"method": "r²SCAN", "program": "dft", "energy_above_hull_meV_per_atom": 13, "magnetic_order": "ferromagnetic"}, "notes_on_the_results": {"notes": ["At Ir, a coarser mesh of k-points changes the gradient by 14%.", "By Löwdin's projections in the DFT code, Ir's d orbitals hold 8.16 electrons, and dxy + dx²−y² − (dxz + dyz)/2 − dz² is +0.01, with z along the axis of Vzz. These counts move charge from anions to cations, so they compare only between sites with like neighbours, and to about 0.03 electron. A positive imbalance makes Vzz more positive, but uneven p orbitals, which aren't counted, often outweigh it.", "The gradient at Ir is less sure than the known error says.", "At Fe1, Fe2, Fe3 and Rh, a coarser mesh of k-points may change the gradient by up to a quarter, or by 0.04 × 10²¹ V/m² where it is small.", "Where the asymmetry is near 1, Vzz's sign and axis say little."]}, "run_times": {"this_property": ["r²SCAN single point with electric field gradients (8 atoms, 3,920 k-points, spin-polarised): 49 s on 16 vCPUs (Intel Xeon).", "r²SCAN single point with electric field gradients on a coarser k-mesh as a check (8 atoms, 1,792 k-points, spin-polarised): 3.1 min on 4 vCPUs (Intel Xeon).", "r²SCAN single point (8 atoms, 864 k-points, spin-polarised): 70 s on 4 vCPUs (AMD EPYC).", "Together these used 30 vCPU-minutes."]}}